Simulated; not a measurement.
{"formula": "Sr2ZnSbS5", "space_group": "Cmc2_1", "property": "relaxed structure and formation energy", "method": {"name": "r²SCAN", "program": "dft", "known_error": "On compounds other than oxides and halides in our tests, it missed measured formation enthalpies by 0.06 eV per atom and volumes by 1.6% on average. Its competing phases and elements may have used any of our builds. Put on one zero, their energies agreed within 0.13 meV per atom in nine of ten, but about one magnetic run in fifty ended in another state."}, "notes": ["A learned potential took the relaxation's first steps, and DFT finished it. No distortion of lower symmetry was looked for, except any that an order of spins or orbitals brings, so the crystal may be unstable against one.", "The values with spin–orbit coupling rest on a further run, with no atom moved. All the others leave it out.", "The hull is built from a list of measured and predicted phases of these elements, in the same method. Most of those were relaxed by a learned potential and then loosely by DFT, which in a few left the potential's cell as it was.", "The states at the Fermi level are averaged over about 0.1 eV.", "A label such as Sr1 counts that element's sites, in the structure's order.", "Our list of phases has no other structure of this formula, so none was compared."], "values": {"formation_energy_eV_per_atom": -1.341, "energy_above_hull_meV_per_atom": 84, "cohesive_energy_eV_per_atom": 3.83, "band_gap_eV": 0.0, "states_at_fermi_level_per_eV_per_atom": 0.36, "unenhanced_sommerfeld_coefficient_mJ_per_K2_per_mol_of_atoms": 0.86, "density_g_per_cm3": 4.09, "volume_Å3_per_atom": 23.6, "magnetic_order": "none", "formation_energy_with_spin_orbit_eV_per_atom": -1.337, "band_gap_with_spin_orbit_eV": 0.0, "states_at_fermi_level_with_spin_orbit_per_eV_per_atom": 0.36, "dimensions_of_bonding": 3, "is_polar": true, "nearest_neighbours_Å": {"Zn–S": 2.26, "Sb–S": 2.51, "Sr–S": 2.93}, "neighbours": {"Sr1": "8 S (6 at 2.93 to 3.22 and 2 at 3.65 Å)", "Sr2": "8 S at 2.95 to 3.44 Å", "Zn": "4 S (1 at 2.26, 2 at 2.34 and 1 at 2.56 Å) [ZnS₄, with angles of 99, 100, 116 and 118°]", "Sb": "6 S at 2.51 to 2.74 Å [SbS₆ octahedron, angles 84 to 96°]", "S1": "2 Zn at 2.34 Å (116° apart), 1 Sb at 2.74 Å and 2 Sr at 3.22 and 3.44 Å", "S2": "2 Sb at 2.69 Å (96° apart) and 3 Sr (1 at 3.05 and 2 at 3.16 Å)", "S3": "1 Zn at 2.56 Å, 2 Sb at 2.67 Å and 3 Sr (1 at 3.19 and 2 at 3.65 Å)", "S4": "1 Sb at 2.51 Å and 4 Sr (2 at 3.03 and 2 at 3.08 Å)", "S5": "1 Zn at 2.26 Å and 4 Sr (2 at 2.93 and 2 at 2.95 Å)"}, "shortest_distances_of_other_pairs_Å": {"Zn–Sb": 3.53, "Sr–Sb": 3.87, "Sr–Zn": 3.9, "Sr–Sr": 3.98, "Zn–Zn": 3.98, "Sb–Sb": 3.98}, "lowest_mixture_of_other_formulas": [{"formula": "Sr6Sb6S17", "space_group": "P2_12_12_1", "share_of_atoms": 0.537, "formation_energy_eV_per_atom": -1.227, "structure_is_from": "the Materials Project"}, {"formula": "SrS", "space_group": "Fm-3m", "share_of_atoms": 0.222, "formation_energy_eV_per_atom": -2.464, "structure_is_from": "the Materials Project"}, {"formula": "ZnS", "space_group": "F-43m", "share_of_atoms": 0.222, "formation_energy_eV_per_atom": -0.982, "structure_is_from": "the Materials Project"}, {"formula": "S", "share_of_atoms": 0.018}], "energy_above_that_mixture_meV_per_atom": 84}, "structure": {"cell": {"a": 3.976, "b": 17.379, "c": 12.298}, "sites": [["Sr", "4a", 0, 0.0992, 0], ["Sr", "4a", 0, 0.1239, 0.3673], ["Zn", "4a", 0, 0.4406, 0.2334], ["Sb", "4a", 0, 0.2174, 0.6526], ["S", "4a", 0, 0.0606, 0.6325], ["S", "4a", 0, 0.2745, 1.0063], ["S", "4a", 0, 0.3003, 0.2958], ["S", "4a", 0, 0.3611, 0.6769], ["S", "4a", 0, 0.5003, 0.3964]], "relaxed_in": "r²SCAN", "before_relaxation": {"source": "a calculated one from the Alexandria database", "space_group": "Cmc2_1", "cell": {"a": 3.997, "b": 17.471, "c": 12.434}, "sites": [["Sr", "4a", 0, 0.0968, 0], ["Sr", "4a", 0, 0.1238, 0.3626], ["Zn", "4a", 0, 0.4381, 0.2306], ["Sb", "4a", 0, 0.2191, 0.6463], ["S", "4a", 0, 0.0624, 0.6281], ["S", "4a", 0, 0.2719, 0.9992], ["S", "4a", 0, 0.2983, 0.2887], ["S", "4a", 0, 0.3632, 0.6736], ["S", "4a", 0, 0.4998, 0.3924]]}}, "notes_on_the_results": {"notes": ["Through its 8 S, Sr1 shares faces with 3 Sr, edges with 3 Sr, 2 Zn and 3 Sb, and corners with 4 Sr, 2 Zn and 3 Sb. Through its 8 S, Sr2 shares faces with 3 Sr and 1 Sb, edges with 3 Sr and 2 Sb, and corners with 4 Sr, 5 Zn and 2 Sb. Through its 4 S, Zn shares edges with 2 Sr and 2 Sb, and corners with 7 Sr and 2 Zn (Zn–S–Zn 116°). Through its 6 S, Sb shares a face with 1 Sr, edges with 5 Sr, 2 Zn and 2 Sb, and corners with 5 Sr.", "The formation energy is relative to fcc Sr (ferromagnetic in r²SCAN, unlike the real metal; the moments lower that metal by about 8 meV per Sr atom), hcp Zn, rhombohedral Sb and orthorhombic S₈.", "No lower state came from starting with parallel spins."]}, "run_times": {"relaxation_and_ground_state": ["The learned potential PET-MAD, first guess at the structure, which DFT may not use (18 atoms): 15 s on 4 vCPUs (AMD EPYC).", "r²SCAN single point, 2 runs (18 atoms): 32 s (80 k-points, light settings) and 53 s (24 k-points, spin-polarised) on 4 vCPUs (Intel Xeon).", "r²SCAN single point, 3 runs (18 atoms): from 9 s to 23 s (both of those: 80 k-points, spin-polarised, light settings) on 16 vCPUs, summing to 49 s.", "r²SCAN relaxation (18 atoms, 120 k-points, 7 steps): 20 s on 16 vCPUs (AMD EPYC).", "r²SCAN single point with band energies (18 atoms, 120 k-points, bands at 122 k-points): 20 s on 16 vCPUs (AMD EPYC).", "r²SCAN single point with density of states (18 atoms, 81 k-points, 648-point k-mesh for the density of states): 13 s on 16 vCPUs (AMD EPYC).", "r²SCAN+SOC single point with density of states (18 atoms, 81 k-points, 648-point k-mesh for the density of states): 82 s on 16 vCPUs (AMD EPYC).", "Together these used 56 vCPU-minutes."]}}